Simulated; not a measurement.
{"formula": "Ge2TeS", "space_group": "P2_1/m", "property": "vacancy", "of": {"defect": "Ge vacancy", "charge": 0}, "method": {"name": "r²SCAN supercell, relaxed in a fixed cell", "program": "dft", "known_error": "In 25 pure metals the vacancy's energy was 0.3 eV from the measured one on average and up to 1.1 eV off, and five vacancies other than O's in compounds with a gap were 0.2 to 1.1 eV too low; no alloy or metallic compound was checked, and of magnetic compounds only two oxides, whose O vacancies were 0.3 and 0.9 eV too high."}, "notes": ["Only the neutral defect was calculated, though in a crystal with a gap a charged one may cost less.", "An element's sites are numbered in the order in which the structure lists them.", "The values leave out spin–orbit coupling."], "caution": "The crystal's structure or ground state is in some doubt; see the notes after the results.", "values": {"formation_energy_with_its_atom_put_in_its_element_eV": null, "element_as": null, "change_of_net_moment_muB": null}, "structure": {"cell": {"a": 5.981, "b": 4.016, "c": 8.498, "beta": 98.33}, "sites": [["Ge", "2e", 0.226, 0.25, 0.4589], ["Ge", "2e", 0.2253, 0.25, 0.9159], ["Te", "2e", 0.7213, 0.25, 0.8564], ["S", "2e", 0.8316, 0.25, 0.3676]], "relaxed_in": "r²SCAN", "starting_structure": "a calculated one from the Alexandria database"}, "ground_state": {"method": "r²SCAN", "program": "dft", "energy_above_hull_meV_per_atom": 106, "magnetic_order": "none"}, "notes_on_the_results": {"notes": ["Its energy isn't settled. Of the 43 atoms over 5.3 Å away, it moves 3 by more than the 0.5 Å that is allowed. The largest such move is Ge's 0.58 Å, so the supercell may be too small for it, or the crystal unstable. The crystal itself has a lower form, into which the defect lets it relax. With the atom put back, the supercell of 64 atoms relaxes to 6 meV per atom under the crystal, or 0.37 eV in all. There Ge has moved furthest, by 0.65 Å, and to within 0.1 Å the space group is Cm. In a supercell of 64 atoms that repeats every 12.0 Å, the calculation gave −0.07 eV for the vacancy on Ge1, against Ge (space group Fd-3m). That is after 0.28 eV was taken off, by an estimate, for electrons or holes that crowd the bands. The vacancy is set against the supercell relaxed without it, which lies 0.37 eV under the undistorted crystal. A lone vacancy's energy in this crystal may be very different, so nothing here counts as a value. A learned potential (PET-OMat) gave DFT its first guess. Six further starting structures for DFT had a new bond between two of the vacancy's anions. Those gave no clearly lower form.", "The remaining notes are on the crystal's structure and ground state.", "Without spin–orbit coupling, a narrow gap in r²SCAN of a compound of Sb, Te, Hg or Tl can be too wide as well as too narrow."]}, "run_times": {"this_property": ["The learned potential PET-OMat, relaxations of a supercell with a vacancy (63 atoms, 2 defect positions): 1.8 min on 16 vCPUs (AMD EPYC).", "r²SCAN relaxation in a fixed cell, 5 runs (9 k-points): from 32 s (63 atoms, 7 steps) to 5.6 min (63 atoms, 13 steps) on 16 vCPUs, summing to 12 min.", "r²SCAN relaxation in a fixed cell, 4 runs (63 atoms, 9 k-points): from 2.3 min (9 steps) to 6.2 min (14 steps) on 4 vCPUs, summing to 16 min.", "r²SCAN relaxation in a fixed cell, 2 runs (63 atoms, 9 k-points, 9 steps): 7 s each on one H100 GPU.", "r²SCAN single point, 6 runs: from 36 s (64 atoms, 32 k-points) to 99 s (63 atoms, 9 k-points, spin-polarised) on 16 vCPUs, summing to 5.8 min.", "r²SCAN single point, 14 runs: from 8 s (8 atoms, 72 k-points) to 4.4 min (63 atoms, 9 k-points, spin-polarised) on 4 vCPUs, summing to 38 min.", "r²SCAN single point, 6 runs (63 atoms, 9 k-points, spin-polarised): 5 s each on one H100 GPU, summing to 30 s.", "Together these used 8.7 vCPU-hours and 44 s of an H100.", "Its runs, timed or not, include those on the perfect crystal, but not any shared ones behind its element's energy."]}}